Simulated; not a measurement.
{"formula": "BiIn3S4", "space_group": "Cc", "property": "point defect", "of": {"defect": "Bi on In's site", "site": ["In", "4a", 0.0297, 0.3911, 0.7802]}, "method": {"name": "r²SCAN+rVV10 supercell at one k-point, searched from several starting structures in PBEsol, corrected for its size, and set against HSE06's band edges", "program": "VASP 6.6.1, with our DFT code for the band edges and the permittivity, and pydefect 0.10.1 for the correction", "known_error": "This sort of defect wasn't checked systematically, but donors' levels deeper than 0.1 eV were 0.4 eV from measured ones on average, and anion vacancies' 0.6 eV; formation energies were 0.5 eV off for Schottky and Frenkel pairs, nearly all in halides, and a like calculation of neutral oxygen vacancies was 0.8 eV off."}, "notes": ["Charges from +2 to 0 were calculated, in a supercell of 48 atoms whose images lie 10.4 Å apart. There, at one mean-value k-point, away from Γ, VASP relaxed 13 defect structures with PBEsol, and then, with r²SCAN+rVV10, the best at each charge that the defect held. A relaxation stops, often at its first step in the second functional, once it is predicted to gain under 4 meV more in the first or 8 meV in the second, and that gain is counted. One that runs out of steps may have up to 50 meV left. The size correction (after Kumagai and Oba) uses a static permittivity of 15 to 21 by axis. Of two sites it is on the one that is lowest at a charge of +2, by 0.17 eV in PBEsol. Its other charges were started only there, and on another site its levels may differ.", "Only the nearest neighbours are listed, so longer bonds may be left out.", "The remaining notes are on the crystal's structure and ground state.", "With spin–orbit coupling a gap in r²SCAN+rVV10 is usually too narrow, so it needn't be nearer the real one than the gap without."], "caution": "Some of these results are doubtful; see the notes after them.", "structure": {"cell": {"a": 13.401, "b": 7.148, "c": 8.696, "beta": 102.54}, "sites": [["Bi", "4a", 0, 0.0901, 0], ["In", "4a", 0.0297, 0.3911, 0.7802], ["In", "4a", 0.278, 0.0822, 0.6333], ["In", "4a", 0.3022, 0.3843, 0.287], ["S", "4a", 0.1734, 0.3974, 0.6315], ["S", "4a", 0.1995, 0.0974, 0.3321], ["S", "4a", 0.3701, 0.2204, 0.0705], ["S", "4a", 0.453, 0.2276, 0.7365]], "relaxed_in": "r²SCAN+rVV10", "starting_structure": "a calculated one from the Alexandria database"}, "values": {"host_band_gap_eV": 1.2, "stable_charges": [2, 0], "further_charges_may_be_stable": true, "transition_levels": [{"charges": "+2/0", "above_valence_band_eV": 0.78, "below_conduction_band_eV": 0.42}], "formation_energy_with_fermi_level_at_valence_band_top_eV": {"+2": -0.92, "+1": -0.08, "0": 0.65}, "formation_energy_with_fermi_level_in_mid_gap_eV": 0.29, "growth_for_these_energies": {"favours_the_defect": "most", "chemical_potentials_from_elements_at_0_K_eV": {"Bi": 0.0, "In": -0.43}, "in_equilibrium_with": ["the phases into which the crystal would decompose, in its place", "elemental Bi", "solid In₂S₃ from the Materials Project", "solid BiInS (structure by analogy)"]}, "opposite_growth": {"chemical_potentials_from_elements_at_0_K_eV": {"Bi": -0.02, "In": -0.38}, "in_equilibrium_with": ["the phases into which the crystal would decompose, in its place", "solid In₂S₃ from the Materials Project", "solid BiInS (structure by analogy)", "solid InS from the Materials Project"], "adds_to_formation_energy_eV": 0.08}, "capture_of_a_carrier": {"charge_before": 0, "captures": "hole", "zero_phonon_line_eV": 0.73, "relaxation_energy_eV": 0.34, "mean_phonon_energy_meV": 16, "huang_rhys_factor": 20.7, "classical_barrier_to_nonradiative_capture_eV": 0.11, "emission_peak_if_radiative_eV": 0.39, "emission_width_at_300_K_eV": 0.32}}, "ground_state": {"method": "r²SCAN+rVV10", "program": "our DFT code", "energy_above_hull_meV_per_atom": 118, "magnetic_order": "none"}, "notes_on_the_results": {"notes": ["From another starting structure this defect rearranged the whole cell, so a lower form exists, its energies are upper limits, and its levels may be wrong.", "Aligned by the mean electrostatic potential, HSE06's valence-band top lies 0.22 eV below r²SCAN+rVV10's, and its conduction-band bottom 0.09 eV above r²SCAN+rVV10's, whose gap is 0.89 eV with the supercell's settings. These values leave out spin–orbit coupling, which narrows the ground state's gap by 0.13 eV. Unless it is said below, a deep level stays put while those edges move, so its depth changes by that edge's shift.", "The level (+2/0) takes more than one electron at once, but there the charge +1 lies 0.06 eV higher, so near that a negative U isn't shown.", "At a charge of +2, it has 3 S at 2.58 to 2.63 Å, where In had 3 S at 2.54 to 2.62 Å and 1 Bi at 2.96 Å (of which 1 Bi is now 3.64 Å away), and lies 0.3 Å off the site. At a charge of 0, it has 4 S at 2.64 to 3.14 Å and 1 Bi at 3.13 Å, where In had 3 S at 2.54 to 2.62 Å and 1 Bi at 2.96 Å, and lies 0.5 Å off the site.", "These energies put the crystal 118 meV per atom above its competing phases of other formulas, so it is taken as level with them, which narrows the chemical potentials' range or fixes them.", "At a charge of 0 the defect can capture a hole from the valence-band top, which frees 0.73 eV. The atoms then move, by 5.4 amu^½ Å in mass-weighted distance, and give 0.34 eV to phonons, so the emission peaks at 0.39 eV. Of that relaxation, 0.09 eV is the correction for the cell's size, mostly for the ions' polarisation beyond it. The motion and its forces are only those within the cell. By the forces that set off that motion, the phonons' mean energy is 16 meV, and so the Huang–Rhys factor is 21. That makes the band 0.17 eV wide at half its height in the cold, and 0.32 eV at 300 K. The two states' parabolas cross 0.11 eV up, which is the classical barrier to capture without light. Any error in HSE06's gap passes into these energies. This capture is at the level (+1/0), 0.73 eV above the valence-band top and 0.48 eV below the conduction-band bottom. That isn't among the levels above, since the state at a charge of +1 misses being stable by 0.06 eV where it comes nearest. In that state, with one unpaired electron and 50% of the atoms' spin on two Bi, it has 3 S at 2.62 to 2.80 Å, where In had 3 S at 2.54 to 2.62 Å and 1 Bi at 2.96 Å (of which 1 Bi is now 3.37 Å away), and lies 0.4 Å off the site. Stiff modes rule the phonons' mean energy, so the Huang–Rhys factor is a lower bound. The hole is taken from its band's edge, though by this method it first traps itself in this crystal, by perhaps 0.17 eV, which would lower the zero-phonon line by as much. In our tests in GaN, this method's emission peaks were 0.15 to 0.9 eV too low.", "It didn't settle on every site, so a lower one may have been missed. No run was made at a negative charge, since the search stops where PBEsol shows no level of the defect's own for more electrons, so such a state isn't ruled out.", "With the Fermi level less than 0.46 eV above the valence-band top its energy is below zero, so it would form until it had pushed the Fermi level back. No growth is in equilibrium with so unstable a crystal. Its own atoms' chemical potentials are on average 0.12 eV higher than those that are used, and one element's may be many times that, which would shift the formation energies, but not the levels.", "The remark that a lower form exists rests on a run at a charge of +4, beyond the charges that were calculated here. So a further charge may be stable, but that doesn't show a lower form at any of these.", "The remaining notes are on the crystal's structure and ground state.", "Spin–orbit coupling narrows the gap in r²SCAN+rVV10 little, if at all. In our tests on such compounds of Pb, Bi or Po, that gap was typically 20 to 30% narrower than HSE06's, which may itself be too wide."]}, "run_times": {"this_property": ["Our DFT code, r²SCAN single point, 2 runs (16 atoms): 21 s (30 k-points) and 37 s (120 k-points) on 4 vCPUs (Intel Xeon).", "Our DFT code, r²SCAN single point with band energies, 3 runs (16 atoms): from 15 s (48 k-points, bands at 4 k-points) to 47 s (72 k-points, bands at 22 k-points) on 4 vCPUs, summing to 1.8 min.", "Our DFT code, HSE06 single point with band energies (16 atoms, 36 k-points, bands at 1 k-point): 1.9 min on 16 vCPUs (AMD EPYC).", "Our DFT code, r²SCAN DFPT Γ-point phonons, permittivity and Born charges with their ground state (16 atoms, 72 k-points, 180-point k-mesh for the density and further k-points of its own for the field's response): 5.4 min on 16 vCPUs (Intel Xeon).", "pydefect, finite-size charge corrections, 12 runs: 2 s each on 4 vCPUs, summing to 24 s.", "Its runs, timed or not, include those on the perfect crystal, and any on an element, but not those behind its hull of competing phases."]}}